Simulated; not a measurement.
{"formula": "Li2SeO3", "space_group": "P-1", "property": "spin–orbit splittings at the band edges", "method": {"name": "r²SCAN with spin–orbit coupling", "program": "dft", "known_error": "In our tests on 11 semiconductors with no atom heavier than tellurium, r²SCAN's split-off energies were typically 5% under the measured ones (in Carrier and Wei, arXiv:cond-mat/0403409), while its gaps are usually too narrow, and its spin splittings have had only one test against measurement (Sakano et al., arXiv:1205.3005)."}, "notes": ["The bands, and so the gap, were made self-consistent with spin–orbit coupling, with no atom moved.", "The crystal has an inversion, which with time reversal keeps every level twofold, so no band's spins are split.", "Coordinates of k are in the reciprocal axes of the conventional cell.", "The remaining notes are on the crystal's structure and ground state.", "The gap in r²SCAN+rVV10 is typically 20 to 30% too narrow, by our tests."], "structure": {"cell": {"a": 4.976, "b": 5.24, "c": 6.563, "alpha": 72.99, "beta": 84.91, "gamma": 61.75}, "sites": [["Li", "2i", 0.0189, 0.3787, 0.346], ["Li", "2i", 0.3341, 0.7467, 0.3516], ["Se", "2i", 0.3296, 0.8708, 0.8213], ["O", "2i", 0.0746, 0.2174, 0.6659], ["O", "2i", 0.3355, 0.1177, 0.2098], ["O", "2i", 0.3603, 0.6455, 0.6678]], "relaxed_in": "r²SCAN+rVV10", "starting_structure": "a calculated one from the Open Quantum Materials Database"}, "values": {"r²SCAN_gap_without_the_coupling_eV": 4.66, "r²SCAN_gap_with_the_coupling_eV": 4.66, "valence_top_at": "zone-boundary point k = (0, 0, 0.5)", "conduction_bottom_at": "zone-boundary point k = (0.5, 0.5, 0.5)", "valence_spin_splitting_meV": 0, "valence_spin_splitting_coefficient_α_eV_Å": 0, "conduction_spin_splitting_meV": 0, "conduction_spin_splitting_coefficient_α_eV_Å": 0}, "ground_state": {"method": "r²SCAN+rVV10", "program": "dft", "energy_above_hull_meV_per_atom": 0, "magnetic_order": "none"}, "notes_on_the_results": {"notes": ["Without the coupling, neither edge is a threefold level that lies clear of the other bands, so no split-off energy is given."]}, "run_times": {"this_property": ["r²SCAN single point (12 atoms, 75 k-points): 9 s on 4 vCPUs (Intel Xeon).", "r²SCAN single point (12 atoms, 280 k-points): 7 s on 16 vCPUs (AMD EPYC).", "r²SCAN single point with band energies (12 atoms, 75 k-points, bands at 235 k-points): 6 s on 16 vCPUs (Intel Xeon).", "r²SCAN single point with band energies, 2 runs (12 atoms, 75 k-points): 19 s (bands at 59 k-points) and 19 s (bands at 30 k-points) on 4 vCPUs (Intel Xeon).", "r²SCAN+SOC single point with band energies (12 atoms, 75 k-points, with a search for the band edges over many further k-points): 5 s on 16 vCPUs (AMD EPYC).", "Together these used 7.9 vCPU-minutes."]}}